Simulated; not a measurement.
{"formula": "V3PtN", "space_group": "Pmmm", "property": "relaxed structure and formation energy", "method": {"name": "r²SCAN", "program": "dft", "known_error": "On magnetic metals in our tests, it missed measured formation enthalpies by 0.08 eV per atom and volumes by 2% on average. Its competing phases and elements may have used any of our builds. Put on one zero, their energies agreed within 0.13 meV per atom in nine of ten, but about one magnetic run in fifty ended in another state."}, "notes": ["A learned potential took the relaxation's first steps, and DFT finished it. No distortion of lower symmetry was looked for, except any that an order of spins or orbitals brings, so the crystal may be unstable against one.", "The values with spin–orbit coupling rest on a further run, with no atom moved and the spins started along c. All the others leave it out.", "The hull is built from a list of measured and predicted phases of these elements, in the same method. Most of those were relaxed by a learned potential and then loosely by DFT, which in a few left the potential's cell as it was.", "In our tests the cohesive energies of 22 transition metals missed by 0.4 eV per atom on average, and a compound carries its elements' errors in proportion.", "The states at the Fermi level are averaged over about 0.1 eV.", "A label such as V1 counts that element's sites, in the structure's order.", "The formation energy is relative to bcc V, fcc Pt and N₂ molecules.", "r²SCAN can give a metal moments that are too large, or that the real one lacks, and can choose the wrong order."], "caution": "Some of these results are doubtful; see the notes after them.", "values": {"formation_energy_eV_per_atom": -0.847, "energy_above_hull_meV_per_atom": 83, "cohesive_energy_eV_per_atom": 5.74, "band_gap_eV": 0.0, "states_at_fermi_level_per_eV_per_atom": 0.49, "unenhanced_sommerfeld_coefficient_mJ_per_K2_per_mol_of_atoms": 1.16, "density_g_per_cm3": 9.95, "volume_Å3_per_atom": 12.08, "magnetic_order": "antiferromagnetic", "kind_of_order_is_decided_in_this_method": true, "net_moment_μB_per_formula_unit": 0.0, "formation_energy_with_spin_orbit_eV_per_atom": -0.847, "band_gap_with_spin_orbit_eV": 0.0, "states_at_fermi_level_with_spin_orbit_per_eV_per_atom": 0.5, "dimensions_of_bonding": 3, "is_polar": false, "nearest_neighbours_Å": {"V–N": 1.97, "V–Pt": 2.75}, "neighbours": {"V1": "2 N at 1.97 Å (180° apart), 10 V (2 at 2.76 and 8 at 2.81 Å) and 2 Pt at 2.78 Å", "V2": "2 N at 1.99 Å (87° apart), 8 V at 2.67 to 2.88 Å and 4 Pt at 2.75 Å", "Pt": "10 V (8 at 2.75 and 2 at 2.78 Å) and 2 Pt at 2.76 Å [cuboctahedron]", "N": "6 V (2 at 1.97 and 4 at 1.99 Å) [NV₆ octahedron]"}, "lowest_mixture_of_other_formulas": [{"formula": "V2N", "space_group": "P-31m", "share_of_atoms": 0.6, "formation_energy_eV_per_atom": -1.094, "structure_is_from": "the Materials Project"}, {"formula": "VPt", "space_group": "Pmma", "share_of_atoms": 0.4, "formation_energy_eV_per_atom": -0.678, "structure_is_from": "the Materials Project"}], "energy_above_that_mixture_meV_per_atom": 80}, "structure": {"cell": {"a": 2.758, "b": 3.947, "c": 5.55}, "sites": [["V", "1a", 0, 0, 0], ["V", "2t", 0.5, 0.5, 0.2598], ["Pt", "1c", 0, 0, 0.5], ["N", "1e", 0, 0.5, 0]], "relaxed_in": "r²SCAN", "before_relaxation": {"source": "a calculated one from the Alexandria database", "space_group": "Pmmm", "cell": {"a": 2.786, "b": 3.963, "c": 5.52}, "sites": [["V", "1a", 0, 0, 0], ["V", "2t", 0.5, 0.5, 0.2502], ["Pt", "1c", 0, 0, 0.5], ["N", "1e", 0, 0.5, 0]]}}, "notes_on_the_results": {"notes": ["The crystal lies 83 meV per atom above another structure of this formula, one built by analogy with a form of Mn₃PtN, in space group Pm-3m. That structure has a formation energy of −0.930 eV per atom and 12.2 Å³ per atom, and is listed with 5 atoms in its primitive cell. On its own mesh of k-points, that structure's gap is zero in r²SCAN (a full calculation may find another magnetic order, and a gap that differs by about 1 eV).", "In its magnetic order, a distortion strains the crystal by up to 0.6%, which is averaged out in the structure that is given."]}, "run_times": {"relaxation_and_ground_state": ["The learned potential PET-OMat, first guess at the structure, which DFT may not use (5 atoms): 9 s on 4 vCPUs (AMD EPYC).", "r²SCAN single point, 21 runs: from 10 s (5 atoms, 540 k-points, light settings) to 86 s (10 atoms, 270 k-points, spin-polarised, light settings) on 4 vCPUs (Intel Xeon), summing to 11 min.", "r²SCAN single point, 9 runs (10 atoms, spin-polarised): from 9 s (280 k-points, light settings) to 27 s (800 k-points) on 16 vCPUs (Intel Xeon), summing to 2.7 min.", "r²SCAN relaxation, 8 runs (spin-polarised): from 15 s (5 atoms, 600 k-points, 5 steps) to 52 s (10 atoms, 800 k-points, 4 steps) on 16 vCPUs (Intel Xeon), summing to 4.5 min.", "r²SCAN single point with band energies (10 atoms, 800 k-points, bands at 498 k-points, spin-polarised): 60 s on 16 vCPUs (Intel Xeon).", "r²SCAN single point with density of states (10 atoms, 180 k-points, 1,440-point k-mesh for the density of states, spin-polarised): 22 s on 16 vCPUs (Intel Xeon).", "r²SCAN+SOC single point with density of states (10 atoms, 180 k-points, 1,440-point k-mesh for the density of states): 2.5 min on 16 vCPUs (Intel Xeon).", "Together these used 3.7 vCPU-hours."]}}